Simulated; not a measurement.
{"subject": "Diffusion of Ru in place of Ta, with one Ta vacancy, along the (10-11) twin boundary of TaN (WC type)", "series": ["Vacancies, alone or with a guest, diffusing along the (10-11) twin boundary of TaN (WC type), in which the moving element changes", "Diffusion of Ru in place of Ta, with one Ta vacancy, along grain boundaries of TaN (WC type), in which the boundary changes"], "method": "Plane-wave PAW r²SCAN, at a cutoff of 510 eV, with no spin–orbit coupling, zero-point energy, tunnelling or entropy. The periodic cell has 256 sites and one defect, 9.7 Å from its images. Its size is fixed, as are the atoms at its second boundary, 15.5 Å away. The perfect crystal's cell has 128 sites, and meshes that are about as dense. The perfect crystal's lowest form was also relaxed in r²SCAN in a cell of 432 sites. That changes its lowest energy by -0.22 eV in r²SCAN, and the segregation energies count from there. PBEsol and RPBE take r²SCAN's change. The perfect crystal's barriers are still the smaller cell's. A learned potential proposed the defect's forms and the hops between them, some of several atoms at once, within about 4.5 Å of the boundary. An optimiser of ours then relaxed on r²SCAN's forces the forms that might be lowest, and the forms and saddles of the lowest routes, aiming at 0.03 eV/Å, on 4 k-points and with a Gaussian smearing of 0.25 eV. Those runs had no spin. It passed by those of the host's hops that the potential, corrected by the case's DFT results, put about 0.3 eV or more under their route's top. Hops in which atoms pass from site to site in a ring round the cell were left out. Each relaxed hop was traced from end to end, in steps that move no atom by more than about 1 Å, so a short one may have no points but its ends and its top. No frequencies were calculated. Each energy is a single point on 21 k-points, with a search for lower electronic states, extrapolated from a smearing of 0.15 eV. There the program solves a few k-points and interpolates to the rest, and the search's trials take a coarser mesh. The other methods are such single points on r²SCAN's deciding structures, on 21 k-points, scaled to their own volume of TaN: PBEsol (480 eV, lengths × 0.9954) and RPBE (480 eV, lengths × 1.0098). Lengths, charges and moments are r²SCAN's. A route is a chain of hops that carries Ru on without end, at least partly along the named direction, and its migration barrier is its highest point over that defect's lowest form. A guest and its vacancy or extra atom travel together, within about half the cell's width, so routes on which they part are left out. Of the host's atoms only Ta was sent from site to site, so forms and routes with antisites weren't sought, though any that turned up count. They could raise or lower the barrier. Each migration barrier counts from the lowest state in its own cell, so where the boundary binds the mover it can have a higher one than the crystal and still carry more.", "known_errors": "In random cases without a gap, a second search, twice as hard and on another potential, changed the easiest direction's value by 0.03 eV on average (2% of the mean value), and by over 0.1 eV in 4 of 32, and the other direction's by 0.02 eV on average (1% of the mean value), and by over 0.1 eV in 3 of 32. In tests, mostly of metals' grain boundaries, a new search in a cell of about twice the area changed the easiest direction's value by 0.15 eV on average (8% of the mean value), and by over 0.1 eV in 7 of 12, and the other direction's by 0.13 eV on average (6% of the mean value), and by over 0.1 eV in 3 of 11. One ordered boundary or interface at 0 K isn't a real one, which is more disordered and has many routes. ", "lab_check": "Too few measurements could be compared to pass or fail our migration barriers in conducting compounds. The mean error of r²SCAN was 1.56 eV for 3 loosely measured activation energies of guests in films of TiN (205% of their size, with all of ours too high). Such measurements disagree widely, and a film may have open gaps between its grains.", "clean_boundary": {"method": "r²SCAN", "crystal": "WC type", "disorientation_deg": 82.79, "energy_J_m2": 1.628, "excess_volume_A": 0.28, "work_of_separation_J_m2": 4.86, "roomiest_hole_radius_A": 2.07, "roomiest_hole_radius_in_the_bulk_A": 1.84, "repeat_in_coincidence_cells": 1, "found_by": "A search of 859 trials on interatomic potentials, ranked by the learned PET-MAD, varied the grains' slide, the boundary's number of atoms and its repeat, at the crystal's composition. r²SCAN relaxed the lowest candidates, and this is the lowest of those that ended soundly, or the simplest that ties with it."}, "doubts": ["Some of these results are doubtful; see the notes after them."], "in_the_perfect_crystal": [{"defect": "Ru in place of Ta, with one Ta vacancy", "searched": {"PET-MAD": {"starts": 41, "forms": 28, "paths": 444}, "r²SCAN": {"forms": 11, "paths": 3, "further_tops_looked_at": 1}}, "forms": [{"form": "A", "Ru": {"neighbours_A": {"N": [1.95, 1.95, 1.95]}, "next_atom_beyond_those_A": 3.25, "Voronoi_volume_A3": 14.8, "from_the_nearest_Ta_site_A": 1.44, "Bader_charge_e": 0.52}, "emptiest_Ta_site_before_it_was_emptied": {"neighbours_A": {"N": [2.23, 2.23, 2.23, 2.23, 2.23, 2.23]}, "next_atom_beyond_those_A": 2.88, "Voronoi_volume_A3": 10.8}, "nearest_atom_to_that_site_now_A": 1.44, "Ru_to_that_A": 1.44, "over_the_lowest_form_eV": {"r²SCAN": 0.0}}, {"form": "B", "Ru": {"neighbours_A": {"N": [2.16, 2.16, 2.17, 2.17]}, "next_atom_beyond_those_A": 2.6, "Voronoi_volume_A3": 11.7, "from_the_nearest_Ta_site_A": 0.28, "Bader_charge_e": 0.53, "moment_muB": 0.72}, "emptiest_Ta_site_before_it_was_emptied": {"neighbours_A": {"N": [2.23, 2.23, 2.23, 2.23, 2.23, 2.23]}, "next_atom_beyond_those_A": 2.88, "Voronoi_volume_A3": 10.8}, "nearest_atom_to_that_site_now_A": 2.29, "Ru_to_that_A": 2.7, "over_the_lowest_form_eV": {"r²SCAN": 0.69}}, {"form": "C", "Ru": {"neighbours_A": {"N": [2.17, 2.17, 2.18, 2.18]}, "next_atom_beyond_those_A": 2.58, "Voronoi_volume_A3": 11.4, "from_the_nearest_Ta_site_A": 0.32, "Bader_charge_e": 0.42, "moment_muB": 0.3}, "emptiest_Ta_site_before_it_was_emptied": {"neighbours_A": {"N": [2.23, 2.23, 2.23, 2.23, 2.23, 2.23]}, "next_atom_beyond_those_A": 2.88, "Voronoi_volume_A3": 10.8}, "nearest_atom_to_that_site_now_A": 2.31, "Ru_to_that_A": 3.23, "over_the_lowest_form_eV": {"r²SCAN": 0.71}}], "main_hops": [{"hop": 1, "between_forms": ["B", "B"], "atoms_that_move_A": [["Ru", 2.46]], "Ru_at_the_top": {"neighbours_A": {"N": [1.89, 1.89]}, "next_atom_beyond_those_A": 2.52, "Voronoi_volume_A3": 13.6, "Bader_charge_e": 0.58, "moment_muB": 0.91}, "top_over_its_two_ends_eV": {"r²SCAN": [2.52, 2.52]}, "top_over_the_lowest_form_eV": {"r²SCAN": 3.2}}, {"hop": 2, "between_forms": ["C", "C"], "atoms_that_move_A": [["Ta", 2.6]], "Ta_at_the_top": {"neighbours_A": {"N": [1.93, 1.93]}, "next_atom_beyond_those_A": 2.54, "Voronoi_volume_A3": 12.9, "Bader_charge_e": 2.06, "moment_muB": -0.04}, "top_over_its_two_ends_eV": {"r²SCAN": [2.86, 2.86]}, "top_over_the_lowest_form_eV": {"r²SCAN": 3.57}}], "lowest_route_in_any_direction": {"hops_in_a_repeat": 4, "repeat_A": 2.94, "highest_hop": 2, "migration_barrier_eV": {"r²SCAN": 3.57, "PBEsol": 3.88, "RPBE": 3.59}}}], "at_the_boundary": [{"defect": "Ru in place of Ta, with one Ta vacancy", "searched": {"PET-MAD": {"starts": 88, "forms": 95, "paths": 562}, "r²SCAN": {"forms": 19, "paths": 14, "further_tops_looked_at": 2}}, "forms": [{"form": "A", "Ru": {"height_A": 1.18, "neighbours_A": {"N": [2.06, 2.17, 2.17, 2.29, 2.44]}, "next_atom_beyond_those_A": 2.7, "Voronoi_volume_A3": 12.5, "from_the_nearest_Ta_site_A": 0.13, "Bader_charge_e": 0.39, "moment_muB": 0.02}, "emptiest_Ta_site_before_it_was_emptied": {"height_A": 1.12, "neighbours_A": {"N": [2.06, 2.16, 2.25, 2.27, 2.27]}, "next_atom_beyond_those_A": 2.78, "Voronoi_volume_A3": 11.9}, "nearest_atom_to_that_site_now_A": 2.0, "Ru_to_that_A": 3.05, "over_the_lowest_form_eV": {"r²SCAN": 0.0}}, {"form": "B", "Ru": {"height_A": 1.24, "neighbours_A": {"N": [2.1, 2.15, 2.16, 2.22, 2.4]}, "next_atom_beyond_those_A": 2.78, "Voronoi_volume_A3": 11.7, "from_the_nearest_Ta_site_A": 0.14, "Bader_charge_e": 0.33, "moment_muB": 0.03}, "emptiest_Ta_site_before_it_was_emptied": {"height_A": 1.12, "neighbours_A": {"N": [2.06, 2.16, 2.25, 2.27, 2.27]}, "next_atom_beyond_those_A": 2.78, "Voronoi_volume_A3": 11.9}, "nearest_atom_to_that_site_now_A": 2.01, "Ru_to_that_A": 4.06, "over_the_lowest_form_eV": {"r²SCAN": 0.49}}, {"form": "C", "Ru": {"height_A": 1.19, "neighbours_A": {"N": [2.09, 2.16, 2.17, 2.31, 2.35]}, "next_atom_beyond_those_A": 2.66, "Voronoi_volume_A3": 11.8, "from_the_nearest_Ta_site_A": 0.1, "Bader_charge_e": 0.38, "moment_muB": 0.04}, "emptiest_Ta_site_before_it_was_emptied": {"height_A": 3.02, "neighbours_A": {"N": [2.2, 2.2, 2.23, 2.23, 2.23, 2.24]}, "next_atom_beyond_those_A": 2.88, "Voronoi_volume_A3": 10.8}, "nearest_atom_to_that_site_now_A": 2.29, "Ru_to_that_A": 2.92, "over_the_lowest_form_eV": {"r²SCAN": 0.53}}, {"form": "D", "Ru": {"height_A": 1.33, "neighbours_A": {"N": [2.11, 2.18, 2.23, 2.23, 2.36]}, "next_atom_beyond_those_A": 2.84, "Voronoi_volume_A3": 12.1, "from_the_nearest_Ta_site_A": 0.27, "Bader_charge_e": 0.44, "moment_muB": -0.08}, "emptiest_Ta_site_before_it_was_emptied": {"height_A": 3.02, "neighbours_A": {"N": [2.2, 2.2, 2.23, 2.23, 2.23, 2.24]}, "next_atom_beyond_those_A": 2.88, "Voronoi_volume_A3": 10.8}, "nearest_atom_to_that_site_now_A": 2.31, "Ru_to_that_A": 2.62, "over_the_lowest_form_eV": {"r²SCAN": 0.76}}, {"form": "E", "Ru": {"height_A": 0.55, "neighbours_A": {"N": [2.16, 2.16, 2.31, 2.31, 2.49], "Ta": [2.54, 2.55, 2.7]}, "next_atom_beyond_those_A": 2.85, "Voronoi_volume_A3": 12.4, "from_the_nearest_Ta_site_A": 1.63, "Bader_charge_e": 0.41, "moment_muB": -0.0}, "emptiest_Ta_site_before_it_was_emptied": {"height_A": 1.12, "neighbours_A": {"N": [2.06, 2.16, 2.25, 2.27, 2.27]}, "next_atom_beyond_those_A": 2.78, "Voronoi_volume_A3": 11.9}, "nearest_atom_to_that_site_now_A": 1.63, "Ru_to_that_A": 1.63, "over_the_lowest_form_eV": {"r²SCAN": 1.06}}, {"form": "F", "Ru": {"height_A": 2.68, "neighbours_A": {"N": [2.13, 2.15, 2.16, 2.2]}, "next_atom_beyond_those_A": 2.61, "Voronoi_volume_A3": 12.0, "from_the_nearest_Ta_site_A": 0.45, "Bader_charge_e": 0.43}, "emptiest_Ta_site_before_it_was_emptied": {"height_A": 1.12, "neighbours_A": {"N": [2.06, 2.16, 2.25, 2.27, 2.27]}, "next_atom_beyond_those_A": 2.78, "Voronoi_volume_A3": 11.9}, "nearest_atom_to_that_site_now_A": 2.01, "Ru_to_that_A": 2.54, "over_the_lowest_form_eV": {"r²SCAN": 1.25}}], "main_hops": [{"hop": 1, "between_forms": ["A", "E"], "atoms_that_move_A": [["Ru", 1.75]], "Ru_at_the_top": {"height_A": 0.83, "neighbours_A": {"N": [2.13, 2.17, 2.19]}, "next_atom_beyond_those_A": 2.56, "Voronoi_volume_A3": 13.3, "Bader_charge_e": 0.43, "moment_muB": 1.04}, "top_over_its_two_ends_eV": {"r²SCAN": [1.58, 0.52]}, "top_over_the_lowest_form_eV": {"r²SCAN": 1.58}}, {"hop": 2, "between_forms": ["C", "A"], "atoms_that_move_A": [["Ta", 2.78]], "Ta_at_the_top": {"height_A": 2.09, "neighbours_A": {"N": [2.02, 2.04, 2.21, 2.25, 2.59], "Ru": [2.43]}, "next_atom_beyond_those_A": 2.98, "Voronoi_volume_A3": 12.7, "Bader_charge_e": 2.12, "moment_muB": 0.07}, "top_over_its_two_ends_eV": {"r²SCAN": [1.74, 2.27]}, "top_over_the_lowest_form_eV": {"r²SCAN": 2.27}}, {"hop": 3, "between_forms": ["C", "F"], "atoms_that_move_A": [["Ru", 2.54]], "Ru_at_the_top": {"height_A": 1.96, "neighbours_A": {"N": [1.89, 1.94]}, "next_atom_beyond_those_A": 2.56, "Voronoi_volume_A3": 14.2, "Bader_charge_e": 0.4, "moment_muB": 0.54}, "top_over_its_two_ends_eV": {"r²SCAN": [2.45, 1.74]}, "top_over_the_lowest_form_eV": {"r²SCAN": 2.99}}, {"hop": 4, "between_forms": ["one that isn't listed", "one that isn't listed"], "atoms_that_move_A": [["Ta", 2.82]], "Ta_at_the_top": {"height_A": 1.87, "neighbours_A": {"N": [1.98, 2.02]}, "next_atom_beyond_those_A": 2.27, "Voronoi_volume_A3": 13.1, "Bader_charge_e": 1.88, "moment_muB": -0.03}, "top_over_the_lowest_form_eV": {"r²SCAN": 3.39}}, {"hop": 5, "between_forms": ["B", "D"], "atoms_that_move_A": [["Ta", 2.8]], "Ta_at_the_top": {"height_A": 1.87, "neighbours_A": {"N": [1.97, 2.0]}, "next_atom_beyond_those_A": 2.39, "Voronoi_volume_A3": 13.5, "Bader_charge_e": 1.88, "moment_muB": -0.04}, "top_over_its_two_ends_eV": {"r²SCAN": [2.94, 2.67]}, "top_over_the_lowest_form_eV": {"r²SCAN": 3.43}}], "lowest_route_along_[1-210]": {"hops_in_a_repeat": 8, "repeat_A": {"[1-210]": 2.94, "[10-1-2]": 0.0}, "highest_hop": 2, "migration_barrier_eV": {"r²SCAN": 2.27, "PBEsol": 2.16, "RPBE": 2.07}}, "lowest_route_along_[10-1-2]": {"hops_in_a_repeat": 15, "repeat_A": {"[1-210]": 1.47, "[10-1-2]": 3.85}, "highest_hop": 5, "migration_barrier_eV": {"r²SCAN": 3.43, "PBEsol": 3.35, "RPBE": 3.2}}}], "result": {"in the perfect crystal": {"migration_barrier_eV": {"r²SCAN": 3.57, "PBEsol": 3.88, "RPBE": 3.59}}, "along [1-210]": {"migration_barrier_eV": {"r²SCAN": 2.27, "PBEsol": 2.16, "RPBE": 2.07}}, "along [10-1-2]": {"migration_barrier_eV": {"r²SCAN": 3.43, "PBEsol": 3.35, "RPBE": 3.2}}, "segregation_energy_eV_negative_if_bound": {"r²SCAN": -0.75, "PBEsol": -0.66, "RPBE": -0.44}, "easiest_top_over_the_lowest_state_in_the_perfect_crystal_eV": {"r²SCAN": 1.52, "PBEsol": 1.49, "RPBE": 1.63}, "easiest_direction_less_the_perfect_crystal_eV": {"r²SCAN": -1.3, "PBEsol": -1.73, "RPBE": -1.53}, "agreement": "The methods agree on the sign. In r²SCAN, PBEsol and RPBE the migration barrier is lower along the boundary. They span 0.43 eV, or 25% of the largest.", "with_the_segregation_energy_counted": {"about": "That difference plus the segregation energy is the change in the activation energy of the flux that this defect carries, while it's dilute and in equilibrium with the perfect crystal. A strongly bound one soon fills its sites, and then gains less. Another defect may carry more.", "easiest_direction_less_the_perfect_crystal_eV": {"r²SCAN": -2.05, "PBEsol": -2.39, "RPBE": -1.97}, "agreement": "The methods agree on the sign. In r²SCAN, PBEsol and RPBE that flux has a lower activation energy along the boundary. They span 0.42 eV, or 18% of the largest."}, "log10_rates": {"about": "The common logarithm of (kT/h) exp(−E/kT), per second, with that migration barrier as E. The prefactor is assumed, and entropies and correlation are left out, so it may be off by a few powers of ten. It's for a defect that is already there.", "at_100_C": {"easiest direction": {"r²SCAN": -17.8, "PBEsol": -16.3, "RPBE": -15.1, "spread": 2.7}, "perfect crystal": {"r²SCAN": -35.3, "PBEsol": -39.5, "RPBE": -35.6, "spread": 4.2}}, "at_400_C": {"easiest direction": {"r²SCAN": -3.8, "PBEsol": -3.0, "RPBE": -2.4, "spread": 1.4}, "perfect crystal": {"r²SCAN": -13.6, "PBEsol": -15.9, "RPBE": -13.7, "spread": 2.3}}}}, "structures": {"of": "Ru in place of Ta, with one Ta vacancy, at the boundary, relaxed in r²SCAN", "cell_A": [[5.873, 7.6913, 0.0], [-5.873, 7.6913, 0.0], [0.0, 0.0, 31.0727]], "boundary_at_z_A": 15.54, "symbols": "N N N N N N N N N N N N N N N N Ta Ta Ta Ta Ta Ta Ta Ta Ta Ta Ta Ta Ta Ta Ta Ta N N N N N N N N N N N N N N N N N N N N N N N N N N N N N N N N N N N N N N N N N N N N N N N N N N N N N N N N N N N N N N N N N N N N N N N N N N N N N N N N N N N N N N N N N N N N N N N N N N N N N N N N N N N N N N N N Ta Ta Ta Ta Ta Ta Ta Ta Ta Ta Ta Ta Ta Ta Ta Ta Ta Ta Ta Ta Ta Ta Ta Ta Ta Ta Ta Ta Ta Ta Ta Ta Ta Ta Ta Ta Ta Ta Ta Ta Ta Ta Ta Ta Ta Ta Ta Ta Ta Ta Ta Ta Ta Ta Ta Ta Ta Ta Ta Ta Ta Ta Ta Ta Ta Ta Ta Ta Ta Ta Ta Ta Ta Ta Ta Ta Ta Ta Ta Ta Ta Ta Ta Ta Ta Ta Ta Ta Ta Ta Ta Ta Ta Ta Ta Ta Ta Ta Ta Ta Ta Ta Ta Ta Ta Ta Ta Ta Ta Ta Ru", "lowest_form_A": [[-0.73, 3.06, 1.44], [2.2, 0.39, 30.19], [-2.2, 6.9, 1.44], [0.73, 4.24, 30.19], [-3.67, 10.75, 1.44], [-0.73, 8.08, 30.19], [0.73, 6.9, 1.44], [3.67, 4.24, 30.19], [-0.73, 10.75, 1.44], [2.2, 8.08, 30.19], [-2.2, 14.59, 1.44], [0.73, 11.93, 30.19], [2.2, 10.75, 1.44], [5.14, 8.08, 30.19], [0.73, 14.59, 1.44], [3.67, 11.93, 30.19], [2.2, 0.92, 1.12], [-0.73, 2.7, 30.06], [0.73, 4.76, 1.12], [-2.2, 6.55, 30.06], [-0.73, 8.61, 1.12], [-3.67, 10.39, 30.06], [3.67, 4.76, 1.12], [0.73, 6.55, 30.06], [2.2, 8.61, 1.12], [-0.73, 10.39, 30.06], [0.73, 12.45, 1.12], [-2.2, 14.24, 30.06], [5.14, 8.61, 1.12], [2.2, 10.39, 30.06], [3.67, 12.45, 1.12], [0.73, 14.24, 30.06], [2.2, 0.95, 3.37], [0.73, 2.63, 5.27], [0.73, 0.47, 7.18], [-0.74, 2.15, 9.1], [2.19, -0.01, 11.02], [0.72, 1.68, 12.96], [-0.76, 3.44, 14.72], [2.19, 0.75, 16.93], [-0.73, 2.89, 18.89], [0.74, 1.23, 20.76], [0.74, 3.39, 22.69], [2.2, 1.7, 24.6], [-0.73, 3.85, 26.51], [0.74, 2.16, 28.44], [0.73, 4.79, 3.37], [-0.74, 6.48, 5.27], [-0.74, 4.31, 7.18], [-2.2, 5.99, 9.1], [0.73, 3.83, 11.01], [-0.74, 5.5, 12.95], [-2.21, 7.28, 14.67], [0.7, 4.8, 16.95], [-2.19, 6.79, 18.89], [-0.73, 5.08, 20.77], [-0.73, 7.23, 22.68], [0.74, 5.54, 24.6], [-2.2, 7.7, 26.51], [-0.73, 6.01, 28.44], [-0.74, 8.64, 3.37], [-2.2, 10.32, 5.27], [-2.2, 8.16, 7.18], [-3.67, 9.84, 9.1], [-0.74, 7.67, 11.01], [-2.2, 9.36, 12.93], [-3.66, 11.09, 14.7], [-0.75, 8.56, 16.95], [-3.68, 10.6, 18.95], [-2.19, 8.92, 20.77], [-2.2, 11.08, 22.69], [-0.73, 9.39, 24.6], [-3.67, 11.54, 26.51], [-2.2, 9.86, 28.44], [3.67, 4.79, 3.37], [2.2, 6.48, 5.27], [2.2, 4.31, 7.18], [0.73, 5.99, 9.1], [3.67, 3.83, 11.0], [2.2, 5.49, 12.95], [0.74, 7.24, 14.66], [3.78, 4.72, 16.94], [0.74, 6.77, 18.88], [2.2, 5.07, 20.76], [2.2, 7.23, 22.68], [3.67, 5.54, 24.6], [0.74, 7.7, 26.51], [2.2, 6.01, 28.44], [2.2, 8.64, 3.37], [0.73, 10.32, 5.27], [0.73, 8.16, 7.18], [-0.74, 9.84, 9.09], [2.2, 7.67, 11.01], [0.74, 9.34, 12.92], [-0.72, 11.09, 14.65], [2.23, 8.54, 16.95], [-0.74, 10.62, 18.88], [0.74, 8.92, 20.77], [0.74, 11.08, 22.69], [2.2, 9.39, 24.6], [-0.73, 11.54, 26.51], [0.74, 9.86, 28.44], [0.73, 12.48, 3.37], [-0.74, 14.17, 5.27], [-0.74, 12.0, 7.18], [-2.2, 13.68, 9.1], [0.73, 11.52, 11.0], [-0.73, 13.2, 12.94], [-2.2, 14.96, 14.67], [0.76, 12.34, 16.95], [-2.2, 14.46, 18.88], [-0.73, 12.77, 20.79], [-0.73, 14.92, 22.69], [0.74, 13.24, 24.6], [-2.2, 15.39, 26.51], [-0.73, 13.7, 28.44], [5.14, 8.64, 3.37], [3.67, 10.32, 5.27], [3.67, 8.16, 7.18], [2.2, 9.84, 9.09], [5.14, 7.68, 11.02], [3.67, 9.35, 12.94], [2.2, 11.1, 14.66], [5.16, 8.46, 16.98], [2.22, 10.62, 18.89], [3.67, 8.92, 20.76], [3.68, 11.08, 22.69], [5.14, 9.39, 24.6], [2.2, 11.54, 26.51], [3.67, 9.86, 28.44], [3.67, 12.48, 3.37], [2.2, 14.17, 5.27], [2.2, 12.0, 7.18], [0.73, 13.69, 9.1], [3.67, 11.52, 11.0], [2.2, 13.21, 12.93], [0.74, 15.0, 14.68], [3.63, 12.41, 16.93], [0.75, 14.49, 18.89], [2.21, 12.77, 20.79], [2.21, 14.93, 22.69], [3.67, 13.23, 24.6], [0.74, 15.39, 26.51], [2.2, 13.7, 28.44], [0.73, 2.59, 3.02], [0.73, 0.43, 4.95], [-0.74, 2.11, 6.86], [0.73, 3.79, 8.78], [0.73, 1.63, 10.69], [-0.74, 3.3, 12.61], [2.23, 1.23, 14.7], [0.76, 1.32, 18.49], [0.75, 3.43, 20.45], [2.21, 1.75, 22.37], [0.74, 0.06, 24.28], [0.74, 2.22, 26.19], [2.2, 0.52, 28.11], [-0.74, 6.44, 3.02], [-0.74, 4.27, 4.95], [-2.2, 5.96, 6.86], [-0.74, 7.63, 8.78], [-0.74, 5.46, 10.69], [-2.22, 7.17, 12.6], [0.75, 4.89, 14.58], [-2.22, 6.83, 16.65], [-0.73, 5.13, 18.51], [-0.73, 7.28, 20.45], [0.74, 5.59, 22.36], [-0.73, 3.9, 24.28], [-0.73, 6.06, 26.19], [0.74, 4.36, 28.11], [-2.2, 10.28, 3.02], [-2.2, 8.12, 4.95], [-3.67, 9.8, 6.86], [-2.2, 11.48, 8.78], [-2.21, 9.32, 10.69], [-3.68, 11.0, 12.61], [-0.73, 8.8, 14.52], [-2.25, 9.01, 18.51], [-2.21, 11.12, 20.46], [-0.73, 9.44, 22.37], [-2.2, 7.75, 24.28], [-2.2, 9.91, 26.19], [-0.73, 8.21, 28.11], [2.2, 6.44, 3.02], [2.2, 4.27, 4.95], [0.73, 5.96, 6.86], [2.2, 7.63, 8.78], [2.2, 5.46, 10.69], [0.73, 7.14, 12.6], [3.66, 4.92, 14.56], [0.73, 6.82, 16.65], [2.21, 5.04, 18.45], [2.2, 7.26, 20.44], [3.67, 5.59, 22.36], [2.2, 3.9, 24.28], [2.2, 6.06, 26.19], [3.67, 4.36, 28.11], [0.73, 10.28, 3.02], [0.73, 8.12, 4.95], [-0.74, 9.8, 6.86], [0.73, 11.48, 8.78], [0.73, 9.31, 10.68], [-0.74, 11.0, 12.58], [2.2, 8.8, 14.53], [-0.72, 10.7, 16.64], [0.74, 8.99, 18.53], [0.74, 11.13, 20.46], [2.21, 9.43, 22.36], [0.74, 7.75, 24.28], [0.74, 9.9, 26.19], [2.2, 8.21, 28.11], [-0.74, 14.13, 3.02], [-0.74, 11.96, 4.95], [-2.2, 13.65, 6.86], [-0.74, 15.33, 8.78], [-0.73, 13.17, 10.69], [-2.2, 14.84, 12.6], [0.73, 12.66, 14.54], [-2.17, 14.48, 16.65], [-0.72, 12.83, 18.55], [-0.73, 14.98, 20.45], [0.74, 13.28, 22.37], [-0.73, 11.59, 24.28], [-0.73, 13.75, 26.19], [0.74, 12.05, 28.11], [3.67, 10.28, 3.02], [3.67, 8.12, 4.95], [2.2, 9.8, 6.86], [3.67, 11.48, 8.78], [3.67, 9.31, 10.69], [2.2, 11.0, 12.59], [5.12, 8.89, 14.64], [2.22, 10.7, 16.64], [3.7, 8.97, 18.53], [3.67, 11.13, 20.46], [5.14, 9.44, 22.36], [3.67, 7.75, 24.28], [3.67, 9.9, 26.19], [5.14, 8.21, 28.11], [2.2, 14.13, 3.02], [2.2, 11.96, 4.95], [0.73, 13.65, 6.86], [2.2, 15.33, 8.78], [2.2, 13.17, 10.69], [0.74, 14.88, 12.62], [3.66, 12.66, 14.53], [0.77, 14.5, 16.65], [2.21, 12.82, 18.56], [2.21, 14.99, 20.45], [3.68, 13.28, 22.37], [2.21, 11.59, 24.28], [2.2, 13.75, 26.19], [3.67, 12.05, 28.11], [-0.84, 2.92, 16.72]], "top_of_the_easiest_route_A": [[-0.73, 3.06, 1.44], [2.2, 0.39, 30.19], [-2.2, 6.9, 1.44], [0.73, 4.24, 30.19], [-3.67, 10.75, 1.44], [-0.73, 8.08, 30.19], [0.73, 6.9, 1.44], [3.67, 4.24, 30.19], [-0.73, 10.75, 1.44], [2.2, 8.08, 30.19], [-2.2, 14.59, 1.44], [0.73, 11.93, 30.19], [2.2, 10.75, 1.44], [5.14, 8.08, 30.19], [0.73, 14.59, 1.44], [3.67, 11.93, 30.19], [2.2, 0.92, 1.12], [-0.73, 2.7, 30.06], [0.73, 4.76, 1.12], [-2.2, 6.55, 30.06], [-0.73, 8.61, 1.12], [-3.67, 10.39, 30.06], [3.67, 4.76, 1.12], [0.73, 6.55, 30.06], [2.2, 8.61, 1.12], [-0.73, 10.39, 30.06], [0.73, 12.45, 1.12], [-2.2, 14.24, 30.06], [5.14, 8.61, 1.12], [2.2, 10.39, 30.06], [3.67, 12.45, 1.12], [0.73, 14.24, 30.06], [2.2, 0.95, 3.37], [0.73, 2.64, 5.27], [0.73, 0.48, 7.18], [-0.74, 2.16, 9.09], [2.19, 0.01, 11.01], [0.72, 1.69, 12.94], [-0.79, 3.46, 14.66], [2.26, 0.81, 16.88], [-0.76, 2.93, 18.87], [0.74, 1.22, 20.9], [0.74, 3.37, 22.69], [2.21, 1.69, 24.61], [-0.73, 3.85, 26.52], [0.74, 2.16, 28.45], [0.73, 4.8, 3.37], [-0.74, 6.48, 5.27], [-0.74, 4.32, 7.18], [-2.21, 6.01, 9.09], [0.72, 3.85, 11.0], [-0.75, 5.52, 12.93], [-2.2, 7.3, 14.65], [0.72, 4.65, 17.01], [-2.21, 6.79, 18.9], [-0.72, 5.06, 20.77], [-0.73, 7.22, 22.68], [0.74, 5.53, 24.6], [-2.2, 7.69, 26.52], [-0.73, 6.01, 28.44], [-0.74, 8.64, 3.37], [-2.2, 10.33, 5.27], [-2.21, 8.17, 7.18], [-3.68, 9.85, 9.09], [-0.74, 7.69, 11.0], [-2.2, 9.38, 12.92], [-3.68, 11.12, 14.7], [-0.74, 8.53, 16.96], [-3.6, 10.64, 18.96], [-2.2, 8.9, 20.77], [-2.19, 11.07, 22.7], [-0.73, 9.38, 24.6], [-3.67, 11.54, 26.52], [-2.2, 9.85, 28.45], [3.67, 4.8, 3.37], [2.2, 6.48, 5.27], [2.2, 4.32, 7.18], [0.73, 6.0, 9.09], [3.67, 3.85, 11.0], [2.19, 5.51, 12.94], [0.74, 7.28, 14.66], [3.77, 4.73, 16.96], [0.74, 6.75, 18.88], [2.21, 5.06, 20.77], [2.21, 7.22, 22.68], [3.68, 5.53, 24.6], [0.74, 7.69, 26.51], [2.2, 6.01, 28.44], [2.2, 8.64, 3.37], [0.73, 10.33, 5.27], [0.73, 8.17, 7.18], [-0.74, 9.85, 9.09], [2.2, 7.69, 11.0], [0.74, 9.36, 12.92], [-0.74, 11.13, 14.66], [2.21, 8.52, 16.96], [-0.72, 10.6, 18.9], [0.74, 8.9, 20.77], [0.74, 11.07, 22.7], [2.21, 9.38, 24.6], [-0.73, 11.54, 26.52], [0.74, 9.85, 28.44], [0.73, 12.49, 3.37], [-0.74, 14.18, 5.27], [-0.74, 12.01, 7.18], [-2.21, 13.7, 9.09], [0.73, 11.54, 11.0], [-0.74, 13.22, 12.94], [-2.2, 14.98, 14.67], [0.74, 12.36, 16.97], [-2.17, 14.48, 18.89], [-0.73, 12.76, 20.8], [-0.73, 14.91, 22.69], [0.74, 13.22, 24.6], [-2.2, 15.38, 26.52], [-0.73, 13.7, 28.45], [5.14, 8.64, 3.37], [3.67, 10.33, 5.27], [3.67, 8.17, 7.18], [2.2, 9.85, 9.09], [5.14, 7.69, 11.01], [3.67, 9.37, 12.93], [2.18, 11.14, 14.66], [5.18, 8.55, 16.91], [2.2, 10.61, 18.89], [3.69, 8.91, 20.75], [3.68, 11.07, 22.69], [5.14, 9.38, 24.61], [2.2, 11.54, 26.52], [3.67, 9.85, 28.44], [3.67, 12.49, 3.37], [2.2, 14.18, 5.27], [2.2, 12.01, 7.18], [0.73, 13.7, 9.09], [3.66, 11.54, 11.0], [2.19, 13.23, 12.93], [0.74, 15.02, 14.7], [3.59, 12.44, 16.93], [0.74, 14.36, 18.92], [2.21, 12.76, 20.79], [2.21, 14.91, 22.69], [3.68, 13.22, 24.6], [0.74, 15.38, 26.52], [2.2, 13.7, 28.45], [0.73, 2.59, 3.02], [0.73, 0.44, 4.95], [-0.74, 2.12, 6.86], [0.73, 3.8, 8.77], [0.73, 1.64, 10.69], [-0.75, 3.32, 12.59], [2.24, 1.23, 14.63], [0.74, 3.37, 20.45], [2.2, 1.73, 22.38], [0.74, 0.04, 24.29], [0.74, 2.21, 26.2], [2.2, 0.51, 28.11], [-0.74, 6.44, 3.02], [-0.74, 4.28, 4.95], [-2.21, 5.97, 6.86], [-0.74, 7.65, 8.77], [-0.74, 5.48, 10.68], [-2.22, 7.19, 12.59], [0.73, 4.92, 14.55], [-2.2, 6.84, 16.64], [-0.74, 5.12, 18.52], [-0.74, 7.27, 20.45], [0.74, 5.57, 22.36], [-0.73, 3.89, 24.28], [-0.73, 6.05, 26.19], [0.74, 4.36, 28.11], [-2.2, 10.28, 3.02], [-2.2, 8.13, 4.95], [-3.67, 9.81, 6.86], [-2.21, 11.5, 8.77], [-2.21, 9.33, 10.68], [-3.68, 11.02, 12.61], [-0.72, 8.83, 14.52], [-4.93, 9.84, 17.63], [-2.22, 8.99, 18.52], [-2.2, 11.12, 20.47], [-0.73, 9.42, 22.37], [-2.2, 7.74, 24.28], [-2.2, 9.9, 26.2], [-0.73, 8.2, 28.11], [2.2, 6.44, 3.02], [2.2, 4.28, 4.95], [0.73, 5.96, 6.86], [2.2, 7.65, 8.77], [2.2, 5.48, 10.69], [0.73, 7.16, 12.6], [3.64, 4.95, 14.57], [0.75, 6.76, 16.65], [2.23, 5.06, 18.48], [2.22, 7.26, 20.44], [3.68, 5.58, 22.37], [2.21, 3.89, 24.28], [2.2, 6.05, 26.19], [3.67, 4.36, 28.11], [0.73, 10.28, 3.02], [0.73, 8.13, 4.95], [-0.74, 9.81, 6.86], [0.73, 11.5, 8.77], [0.73, 9.33, 10.68], [-0.74, 11.02, 12.59], [2.2, 8.82, 14.53], [-0.76, 10.67, 16.65], [0.74, 8.96, 18.54], [0.74, 11.11, 20.48], [2.21, 9.42, 22.37], [0.74, 7.74, 24.28], [0.74, 9.9, 26.19], [2.2, 8.2, 28.11], [-0.74, 14.13, 3.02], [-0.74, 11.97, 4.95], [-2.2, 13.66, 6.86], [-0.74, 15.34, 8.77], [-0.74, 13.18, 10.69], [-2.2, 14.86, 12.6], [0.71, 12.71, 14.56], [-2.15, 14.5, 16.65], [-0.71, 12.82, 18.56], [-0.69, 14.98, 20.45], [0.74, 13.28, 22.37], [-0.73, 11.58, 24.28], [-0.73, 13.74, 26.2], [0.74, 12.05, 28.11], [3.67, 10.28, 3.02], [3.67, 8.13, 4.95], [2.2, 9.81, 6.86], [3.66, 11.5, 8.77], [3.66, 9.33, 10.68], [2.19, 11.03, 12.59], [5.14, 8.88, 14.61], [2.12, 10.7, 16.64], [3.72, 8.98, 18.51], [3.68, 11.12, 20.45], [5.15, 9.42, 22.38], [3.67, 7.74, 24.28], [3.67, 9.9, 26.2], [5.14, 8.2, 28.11], [2.2, 14.13, 3.02], [2.2, 11.97, 4.95], [0.73, 13.66, 6.86], [2.2, 15.34, 8.77], [2.19, 13.18, 10.68], [0.73, 14.89, 12.62], [3.65, 12.69, 14.51], [0.76, 14.56, 16.72], [2.19, 12.82, 18.57], [2.18, 14.99, 20.45], [3.68, 13.27, 22.36], [2.21, 11.58, 24.28], [2.21, 13.74, 26.2], [3.67, 12.05, 28.11], [-1.08, 3.02, 16.61]]}, "notes_on_the_results": {"doubts": ["For Ru in place of Ta, with one Ta vacancy, at the boundary: the final single point at its highest point along [10-1-2] is magnetic, which lowers it by 0.06 eV in r²SCAN, and it wasn't relaxed in that state.", "For Ru in place of Ta, with one Ta vacancy, in the perfect crystal: the final single point at its highest point in any direction is magnetic, which lowers it by 0.06 eV in r²SCAN, and it wasn't relaxed in that state."]}, "run_times": ["search for forms and paths on the learned potential PET-MAD, 2 runs (127 to 255 atoms): 17 to 4,375 s each on 16 vCPUs (AMD EPYC, Intel Xeon).", "r²SCAN relaxations of forms, paths and saddles in the DFT code, 15 runs (127 to 255 atoms): 12 to 259 s each on one H100.", "force constants on the learned potential PET-MAD, from which DFT's optimiser starts, 12 runs (127 to 255 atoms): 48 to 488 s each on 8 vCPUs (AMD EPYC, AMD EPYC 9755, Intel Xeon).", "search for forms and paths on the learned potential PET-MAD, 11 runs (127 to 255 atoms): 1 to 3,700 s each on 8 vCPUs (AMD EPYC, AMD EPYC 9755).", "r²SCAN single point, with a search for lower electronic states, in the DFT code, 19 runs (127 to 432 atoms): 43 to 342 s each on one H100.", "PBEsol stresses of the perfect crystal, for its lattice, in the DFT code (2 atoms): 7 s on 16 vCPUs (AMD EPYC).", "PBEsol single point, with a search for lower electronic states, in the DFT code, 6 runs (127 to 255 atoms): 27 to 81 s each on one H100.", "RPBE stresses of the perfect crystal, for its lattice, in the DFT code (2 atoms): 10 s on 16 vCPUs (AMD EPYC).", "RPBE single point, with a search for lower electronic states, in the DFT code, 6 runs (127 to 255 atoms): 26 to 122 s each on one H100.", "r²SCAN single point, with a search for lower electronic states, in the DFT code (256 atoms): 68 s on one H200.", "PBEsol single point, with a search for lower electronic states, in the DFT code (256 atoms): 47 s on one H200.", "RPBE single point, with a search for lower electronic states, in the DFT code (256 atoms): 43 s on one H200.", "r²SCAN relaxations of forms, paths and saddles in the DFT code, 12 runs (127 atoms): 748 to 1,805 s each on 8 vCPUs (AMD EPYC 9755).", "r²SCAN single point, with a search for lower electronic states, in the DFT code (128 atoms): 491 s on 16 vCPUs (AMD EPYC).", "PBEsol single point, with a search for lower electronic states, in the DFT code (128 atoms): 308 s on 16 vCPUs (AMD EPYC).", "RPBE single point, with a search for lower electronic states, in the DFT code (128 atoms): 261 s on 16 vCPUs (AMD EPYC).", "r²SCAN relaxation (127 atoms): 567 s on 8 vCPUs (AMD EPYC 9755).", "r²SCAN relaxation (431 atoms): 33 s on one H100."]}